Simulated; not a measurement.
{"formula": "YCuTe2", "space_group": "P-42_1m", "property": "refractive index and optical absorption", "method": {"name": "r²SCAN+rVV10 by independent particles, moved to HSE06's gap, without excitons, local fields, phonons or spin–orbit coupling", "program": "dft", "known_error": "In our tests on 54 crystals with direct gaps over 1.2 eV, it missed the refractive index measured below the gap by 3% on average, while Abbe numbers were about a quarter too high, and absorption near the edge was often only half the measured."}, "notes": ["If p, d or f levels of Te form a band edge, spin–orbit coupling mixes them, which can brighten a weak or forbidden transition, though not one that parity forbids, and can shrink the spread between polarisations.", "The onsets share the error of HSE06's gap. In our tests on 80 compounds of Cu or Ag, HSE06 missed the measured gap by 0.35 eV on average, and was usually too narrow.", "The remaining notes are on the crystal's structure and ground state.", "r²SCAN+rVV10 puts Cu's and Ag's filled d levels too high, so such a compound's gap is typically 0.6 to 1.1 eV too narrow, and can close.", "With spin–orbit coupling a gap in r²SCAN+rVV10 is usually too narrow, so it needn't be nearer the real one than the gap without."], "caution": "Some of these results are doubtful; see the notes after them.", "structure": {"cell": {"a": 6.889, "c": 4.729}, "sites": [["Y", "2c", 0, 0.5, 0.2253], ["Cu", "2a", 0, 0, 0], ["Te", "4e", 0.1996, 0.6996, 0.7391]], "relaxed_in": "r²SCAN+rVV10", "starting_structure": "a calculated one from the Alexandria database"}, "values": {"refractive_index_at_long_wavelengths": 3.11, "electronic_permittivity": 9.67, "refractive_index_at_589_nm": 3.96, "refractive_index_at_589_nm_by_polarisation": {"across c": 4.08, "along c": 3.71}, "birefringence_at_long_wavelengths": 0.135, "birefringence_at_589_nm": 0.367, "abbe_number": null, "onset_of_direct_absorption_at_1_per_μm_eV": 1.7, "onset_above_band_gap_eV": 0.28, "onset_of_direct_absorption_at_10_per_μm_eV": 2.28, "direct_absorption_at_589_nm_per_μm": 2.7, "efficiency_of_an_ideal_solar_cell_0.5_μm_thick_by_direct_absorption_percent": 24.3}, "ground_state": {"method": "r²SCAN+rVV10", "program": "dft", "energy_above_hull_meV_per_atom": 110, "magnetic_order": "none"}, "notes_on_the_results": {"notes": ["Every transition is moved up by 0.42 eV, which makes the least direct gap 1.41 eV, as in HSE06. That is also its band gap.", "The transition across r²SCAN+rVV10's least direct gap, at Γ, is weak: its Kane energy 2|p|²/m is 0.01 eV, as a mean over polarisations (0.02 across c and 0.00 along c). That is summed over the 2 transitions within about 0.03 eV of the lowest. The first transition at that point whose mean Kane energy is 1 eV or more lies 0.27 eV higher.", "Some polarisation reaches 1 per μm at 1.63 eV, and at 1.97 eV all of them do, a spread of 0.34 eV. By axis, it is first reached at 1.97 eV across c and 1.63 eV along c.", "Up to 8 eV, the mean ε₂, smoothed by 0.1 eV, has peaks of 13 at 2.6 eV, 11 at 3.4 eV and 10 at 5.2 eV.", "Light of 589 nm lies above the direct gap, so the index there is the real part of a complex one, which we haven't tested and which can change fast with the wavelength. The mean index rises by 0.3749 from 656 to 486 nm, for an Abbe number of 7.9, which doesn't count, since the crystal absorbs at or near those wavelengths.", "Sunlight (AM1.5G) offers 32.3 mA/cm² above the band gap of 1.41 eV, of which a film 500 nm thick on a mirror, with no reflection at its front, absorbs 23.8. With only the radiative loss of a perfect absorber with that gap, a film's efficiency would be 24.3%.", "Spin–orbit coupling, which is left out, narrows the least direct gap by 0.28 eV, and may move the onsets by as much. The absorption at 589 nm could then be much stronger.", "The remaining notes are on the crystal's structure and ground state.", "Another structure of this formula, one from the Materials Project in space group P2/m, lies 88 meV per atom below the crystal."]}, "run_times": {"this_property": ["HSE06 single point with band energies (8 atoms, 64 k-points, bands at 2 k-points): 36 s on 16 vCPUs (Intel Xeon).", "HSE06 single point (8 atoms, 64 k-points): 11 s on 16 vCPUs (AMD EPYC).", "r²SCAN+rVV10 single point with independent-particle optics (8 atoms, 144 k-points, 36-point k-mesh for the optics, 113 bands, k·p interpolation between the k-points): 47 s on 4 vCPUs (Intel Xeon).", "r²SCAN+rVV10 single point with independent-particle optics (8 atoms, 144 k-points, 1 k-point for the optics, 23 empty bands): 41 s on 4 vCPUs (Intel Xeon).", "Together these used 18 vCPU-minutes."]}}